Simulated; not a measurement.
{"formula": "Ba2BiF8", "space_group": "Imm2", "property": "a calculation that gave no result", "of": {"calculation": "a fit to the energies of spin orders", "settings": {"transition": "Curie"}}, "method": {"name": "a fit to the energies of spin orders, for the crystal as relaxed in r²SCAN", "program": "The DFT code for the ground state"}, "notes": ["The remaining notes are on the crystal's structure and ground state.", "r²SCAN can choose the wrong magnetic order, or give one to a crystal that really has none."], "caution": "The crystal's structure or ground state is in some doubt; see the notes after the results.", "structure": {"cell": {"a": 5.611, "b": 13.117, "c": 4.569}, "sites": [["Ba", "4d", 0, 0.3181, 0], ["Bi", "2a", 0, 0, 0.1258], ["F", "4c", 0.2411, 0, 0.4866], ["F", "4d", 0, 0.2041, 0.4823], ["F", "8e", 0.246, 0.1196, 0.9986]], "relaxed_in": "r²SCAN", "starting_structure": "a calculated one from the Alexandria database"}, "ground_state": {"method": "r²SCAN", "program": "dft", "energy_above_hull_meV_per_atom": 53, "magnetic_order": "ferromagnetic", "kind_of_order_is_decided_in_this_method": false}, "notes_on_the_results": {"notes": ["The calculation in r²SCAN gave no ordering temperature. The couplings were to be fitted to the energies of collinear orders. 14 runs were made, in cells of up to 22 atoms, of which 11 are left out, for moments that changed their sizes or directions. The k-meshes have 60 to 120 points. That leaves too few to fix the couplings, so there are no values. Spins that turn over or change size with their order don't follow a Heisenberg model.", "The remaining notes are on the crystal's structure and ground state.", "The magnetic order is undecided, since no order with opposed spins was tried.", "In r²SCAN, a gap as narrow as this crystal's is often half the real one, or less.", "By the formula's charges, its Bi has a partly filled s shell, so in the real crystal those ions may split into two valences, and have no moments. In our tests the lowest forms of BaBiO₃, SrBiO₃ and BiO₂ had two Bi sites and no moments."]}, "run_times": {"this_calculation": ["r²SCAN single point, 8 runs (11 atoms, 120 k-points, spin-polarised): 26 to 46 s each on 4 vCPUs (AMD EPYC), summing to 4.0 min.", "r²SCAN single point, 6 runs (22 atoms, 60 k-points, spin-polarised): 17 to 22 s each on 16 vCPUs (AMD EPYC), summing to 1.9 min.", "Together these used 47 vCPU-minutes."]}}